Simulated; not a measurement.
{"formula": "C10H10N2S6Zn", "space_group": "C2/c", "property": "point defect", "of": {"defect": "O on N's site"}, "method": {"name": "HSE06 supercell at one k-point, with the atoms held where r²SCAN+rVV10 left them after a search in PBEsol, and corrected for its size", "program": "VASP 6.6.1, with our DFT code for the band gap and the permittivities, and pydefect 0.10.1 for the correction"}, "notes": ["Charges from +1 to −1 were calculated, in a supercell of 116 atoms whose images lie 8.9 Å apart. There, at one mean-value k-point, away from Γ, VASP relaxed nine defect structures with PBEsol, and then, with r²SCAN+rVV10, the best at each charge that the defect held. A relaxation stops, often at its first step in the second functional, once it is predicted to gain under 4 meV more in the first or 8 meV in the second, and that gain is counted. One that runs out of steps may have up to 50 meV left. The size correction (after Kumagai and Oba) uses a static permittivity of 3.4 to 4.1 by axis.", "Only the nearest neighbours are listed, so longer bonds may be left out.", "The remaining notes are on the crystal's structure and ground state.", "In a crystal of molecules, the gap in r²SCAN+rVV10 was typically 35 to 45% narrower than by G₀W₀ in our tests."], "caution": "Some of these results are doubtful; see the notes after them.", "structure": {"cell": {"a": 13.258, "b": 8.854, "c": 14.413, "beta": 112.42}, "sites": [["N", "8f", 0.0204, 0.0766, 0.3672], ["H", "8f", 0.0563, 0.3547, 0.5836], ["H", "8f", 0.1248, 0.3258, 0.0598], ["H", "8f", 0.1416, 0.1428, 0.1941], ["H", "8f", 0.1827, 0.0216, 0.4393], ["H", "8f", 0.2128, 0.1973, 0.5829], ["Zn", "4e", 0, 0.9321, 0.25], ["C", "8f", 0.0464, 0.2776, 0.5223], ["C", "8f", 0.0541, 0.2614, 0.0563], ["C", "8f", 0.064, 0.1592, 0.132], ["C", "8f", 0.1175, 0.0922, 0.4432], ["C", "8f", 0.1335, 0.1907, 0.5221], ["S", "8f", 0.0841, 0.4581, 0.2666], ["S", "8f", 0.1554, 0.3719, 0.8667], ["S", "8f", 0.1632, 0.1862, 0.784]], "relaxed_in": "r²SCAN+rVV10", "starting_structure": "a measured one from the Crystallography Open Database"}, "values": {"host_band_gap_eV": 3.3, "stable_charges": [1, 0, -1], "transition_levels": [{"charges": "+1/0", "above_valence_band_eV": 1.27, "below_conduction_band_eV": 2.03}, {"charges": "0/-1", "above_valence_band_eV": 2.48, "below_conduction_band_eV": 0.82}]}, "ground_state": {"method": "r²SCAN+rVV10", "program": "our DFT code", "energy_above_hull_meV_per_atom": 187, "magnetic_order": "none"}, "notes_on_the_results": {"notes": ["VASP then ran HSE06 on three of the defect's structures and on the perfect cell, with the atoms held. Those are the states that were stable in r²SCAN or might become so, and the hybrid hasn't tested any other charge. The valence-band top is the perfect cell's highest level, moved by r²SCAN's step from its k-point to the true top, and the gap of 3.3 eV is HSE06's by our DFT code.", "As the Fermi level rises through the gap, the defect's charge goes from +1 to 0, then −1. (+1/0) lies 1.27 eV above the valence-band top and 2.03 eV below the conduction-band bottom. (0/−1) lies 2.48 eV above the valence-band top and 0.82 eV below the conduction-band bottom.", "Counting from the valence-band top, the study from r²SCAN+rVV10's energies, in the same gap, has (+1/0) at 1.15 eV; (0/−1) at 2.42 eV.", "At a charge of +1, it has 2 C at 1.34 Å, where N had 2 C at 1.34 Å, and lies 0.3 Å off the site. At a charge of 0, with one unpaired electron and 79% of the atoms' spin on three C and one O, it has 2 C at 1.40 Å, where N had 2 C at 1.34 Å. At a charge of −1, it has 2 C at 1.36 to 1.43 Å, where N had 2 C at 1.34 Å, and lies 0.4 Å off the site, and one Zn atom has moved 0.9 Å away from the defect's site.", "HSE06 often makes so wide a gap too narrow, by a few tenths of an eV or, in the widest, by over 2 eV, so levels may lie further from one edge or both than is given, and one just inside the true gap may be missed.", "The remaining notes are on the crystal's structure and ground state.", "Its volume ends 5% smaller than in the measured structure from which it began. The calculation leaves out thermal and zero-point expansion."], "on_the_method": {"known_error": "Twenty donors' levels were 0.13 eV from measured ones on average, but the eight deeper than 0.1 eV were 0.3 off and the worst 1.2."}}, "run_times": {"this_property": ["Our DFT code, r²SCAN single point, 2 runs (58 atoms): 8 s (15 k-points) and 11 s (63 k-points) on 16 vCPUs (AMD EPYC).", "Our DFT code, r²SCAN single point with band energies, 3 runs (58 atoms): from 9 s (30 k-points, bands at 4 k-points) to 18 s (15 k-points, bands at 53 k-points) on 16 vCPUs (AMD EPYC), summing to 41 s.", "Our DFT code, HSE06 single point with band energies (58 atoms, 15 k-points, bands at 2 k-points): 6.5 min on 32 vCPUs (Intel Xeon).", "Our DFT code, r²SCAN DFPT Γ-point phonons, permittivity and Born charges with their ground state (58 atoms, 24 k-points, further k-points of its own for the field's response): 3.2 min on 16 vCPUs (AMD EPYC).", "pydefect, finite-size charge corrections, 12 runs: 2 to 4 s each on 4 vCPUs, summing to 37 s.", "Its runs, timed or not, include those on the perfect crystal, and the semilocal search for the defect's structures."]}}